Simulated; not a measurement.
{"formula": "Ba5Bi3O", "space_group": "I4/mcm", "property": "Bader charges", "method": {"name": "r²SCAN+rVV10, with Bader's analysis of the density", "program": "our DFT code", "known_error": "In our tests on over 100 crystals, our DFT code's and VASP's mean charges of an element differed by 0.01 e in the median, and by about 0.3 e at most, in perchlorates, where our DFT code's match a calculation with all the electrons."}, "notes": ["Sites are numbered by element in the order of the structure's list, and are given only where an element's atoms differ by 0.05 e or more.", "A Bader charge is not an oxidation state: in a salt it's usually smaller, and in an alloy it also counts how the atoms share the space.", "Our own script averages the atoms' charges, and gives any maximum of the density on a bond between two like atoms of a non-metal or metalloid to those atoms.", "The values leave out spin–orbit coupling.", "The remaining notes are on the crystal's structure and ground state.", "The ground state's band edges weren't searched for again with spin–orbit coupling, so its gap with that may be too wide. The ground state's two gaps alone don't show whether spin–orbit coupling has inverted the bands.", "Without spin–orbit coupling, the gap in r²SCAN+rVV10 of a compound of Pb, Bi or Po can be far wider than the real one, as it is in PbTe and Bi₂Te₃.", "With spin–orbit coupling a gap in r²SCAN+rVV10 is usually too narrow, unless the bands are inverted, so it needn't be nearer the real one than the gap without.", "r²SCAN+rVV10 can choose the wrong magnetic order, or give one to a crystal that really has none."], "structure": {"cell": {"a": 9.3, "c": 15.952}, "sites": [["Ba", "4c", 0, 0, 0], ["Ba", "16l", 0.1508, 0.6508, 0.1538], ["Bi", "4a", 0, 0, 0.25], ["Bi", "8h", 0.3625, 0.8625, 0], ["O", "4b", 0, 0.5, 0.25]], "relaxed_in": "r²SCAN+rVV10", "starting_structure": "a calculated one from the Alexandria database"}, "values": {"mean_charges_e": {"Ba": 1.28, "Bi": -1.66, "O": -1.45}, "charges_of_unlike_sites_e": {"Ba1": 1.23, "Ba2": 1.3, "Bi1": -1.89, "Bi2": -1.54}, "mean_basin_volumes_Å3": {"Ba": 30.9, "Bi": 57.2, "O": 18.7}}, "ground_state": {"method": "r²SCAN+rVV10", "program": "our DFT code", "energy_above_hull_meV_per_atom": 4, "magnetic_order": "antiferromagnetic"}, "run_times": {"this_property": ["Our DFT code, r²SCAN+rVV10 single point with Bader charges (36 atoms, 64 k-points, spin-polarised): 2.8 min on 16 vCPUs (AMD EPYC)."]}}